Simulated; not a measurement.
{"formula": "Bi4In9Ga3S24", "space_group": "Pm", "property": "electric field gradients and quadrupole couplings", "method": {"name": "r²SCAN+rVV10", "program": "dft", "known_error": "In our tests on 74 crystals, 83 quadrupole couplings of various elements lay typically 10% from the measured ones, and within 25% four times in five, though small ones can be far off."}, "notes": ["The gradients are for atoms at rest. Vzz is the tensor's principal value of largest size. A coupling is the size of eQVzz/h, for the isotope's tabulated quadrupole moment Q (Stone, IAEA, INDC(NDS)-0833, 2021, and for Bi arXiv:2503.19488). A site's number counts its element's sites in the structure's order. The gradients are calculated with harder PAW data than usual, which can change the gradients at elements other than Bi by about a tenth.", "Spin–orbit coupling is left out, which can move the gradients at and beside Bi and In. In our tests it moved some heavy elements' by next to nothing, and Bi's in Bi₂Se₃ by over half.", "The remaining notes are on the crystal's structure and ground state.", "Without spin–orbit coupling, the gap in r²SCAN+rVV10 of a compound of Pb, Bi or Po can be far wider than the real one, as it is in PbTe and Bi₂Te₃.", "With spin–orbit coupling a gap in r²SCAN+rVV10 is usually too narrow, so it needn't be nearer the real one than the gap without."], "caution": "Some of these results are doubtful; see the notes after them.", "values": {"sites": {"Bi1": {"Vzz_1e21_V_per_m2": -22.6, "asymmetry": 0.67, "Vzz_axis": "at 48° to its shortest bond (to S)", "isotope": "209Bi", "quadrupole_coupling_size_MHz": 230, "highest_NQR_line_MHz": 37.0}, "Bi2": {"Vzz_1e21_V_per_m2": -22.6, "asymmetry": 0.7, "Vzz_axis": "at 49° to its shortest bond (to S)", "isotope": "209Bi", "quadrupole_coupling_size_MHz": 230, "highest_NQR_line_MHz": 36.8}, "Bi3": {"Vzz_1e21_V_per_m2": -23.3, "asymmetry": 0.63, "Vzz_axis": "at 46° to its shortest bond (to S)", "isotope": "209Bi", "quadrupole_coupling_size_MHz": 238, "highest_NQR_line_MHz": 38.4}, "Bi4": {"Vzz_1e21_V_per_m2": -22.8, "asymmetry": 0.81, "Vzz_axis": "at 55° to its shortest bond (to S)", "isotope": "209Bi", "quadrupole_coupling_size_MHz": 233, "highest_NQR_line_MHz": 36.7}, "In1": {"Vzz_1e21_V_per_m2": 3.92, "asymmetry": 0.13, "isotope": "115In", "quadrupole_coupling_size_MHz": 73.1, "highest_NQR_line_MHz": 12.2}, "In2": {"Vzz_1e21_V_per_m2": 1.73, "asymmetry": 0.31, "isotope": "115In", "quadrupole_coupling_size_MHz": 32.2, "highest_NQR_line_MHz": 5.32}, "In3": {"Vzz_1e21_V_per_m2": 9.91, "asymmetry": 0.72, "isotope": "115In", "quadrupole_coupling_size_MHz": 185, "highest_NQR_line_MHz": 29.5}, "In4": {"Vzz_1e21_V_per_m2": 4.22, "asymmetry": 0.21, "isotope": "115In", "quadrupole_coupling_size_MHz": 78.8, "highest_NQR_line_MHz": 13.1}, "In5": {"Vzz_1e21_V_per_m2": 1.55, "asymmetry": 0.3, "isotope": "115In", "quadrupole_coupling_size_MHz": 28.9, "highest_NQR_line_MHz": 4.79}, "In6": {"Vzz_1e21_V_per_m2": -1.57, "asymmetry": 0.6, "isotope": "115In", "quadrupole_coupling_size_MHz": 29.3, "highest_NQR_line_MHz": 4.74}, "In7": {"Vzz_1e21_V_per_m2": 4.39, "asymmetry": 0.24, "isotope": "115In", "quadrupole_coupling_size_MHz": 82.0, "highest_NQR_line_MHz": 13.6}, "In8": {"Vzz_1e21_V_per_m2": 1.7, "asymmetry": 0.21, "isotope": "115In", "quadrupole_coupling_size_MHz": 31.8, "highest_NQR_line_MHz": 5.28}, "In9": {"Vzz_1e21_V_per_m2": 4.44, "asymmetry": 0.25, "isotope": "115In", "quadrupole_coupling_size_MHz": 82.8, "highest_NQR_line_MHz": 13.7}, "Ga1": {"Vzz_1e21_V_per_m2": 3.71, "asymmetry": 0.77, "isotope": "69Ga", "quadrupole_coupling_size_MHz": 15.4, "highest_NQR_line_MHz": 8.4}, "Ga2": {"Vzz_1e21_V_per_m2": 3.57, "asymmetry": 0.79, "isotope": "69Ga", "quadrupole_coupling_size_MHz": 14.7, "highest_NQR_line_MHz": 8.1}, "Ga3": {"Vzz_1e21_V_per_m2": 3.81, "asymmetry": 0.72, "isotope": "69Ga", "quadrupole_coupling_size_MHz": 15.8, "highest_NQR_line_MHz": 8.54}, "S1": {"Vzz_1e21_V_per_m2": -5.74, "asymmetry": 0.1, "isotope": "33S", "quadrupole_coupling_size_MHz": 9.63, "highest_NQR_line_MHz": 4.83}, "S2": {"Vzz_1e21_V_per_m2": -8.15, "asymmetry": 0.8, "isotope": "33S", "quadrupole_coupling_size_MHz": 13.7, "highest_NQR_line_MHz": 7.54}, "S3": {"Vzz_1e21_V_per_m2": -1.46, "asymmetry": 0.49, "isotope": "33S", "quadrupole_coupling_size_MHz": 2.45, "highest_NQR_line_MHz": 1.27}, "S4": {"Vzz_1e21_V_per_m2": 8.13, "asymmetry": 0.79, "isotope": "33S", "quadrupole_coupling_size_MHz": 13.6, "highest_NQR_line_MHz": 7.5}, "S5": {"Vzz_1e21_V_per_m2": 2.01, "asymmetry": 0.39, "isotope": "33S", "quadrupole_coupling_size_MHz": 3.37, "highest_NQR_line_MHz": 1.73}, "S6": {"Vzz_1e21_V_per_m2": 3.1, "asymmetry": 0.1, "isotope": "33S", "quadrupole_coupling_size_MHz": 5.21, "highest_NQR_line_MHz": 2.61}, "S7": {"Vzz_1e21_V_per_m2": -5.66, "asymmetry": 0.11, "isotope": "33S", "quadrupole_coupling_size_MHz": 9.5, "highest_NQR_line_MHz": 4.76}, "S8": {"Vzz_1e21_V_per_m2": -8.89, "asymmetry": 0.7, "isotope": "33S", "quadrupole_coupling_size_MHz": 14.9, "highest_NQR_line_MHz": 8.04}, "S9": {"Vzz_1e21_V_per_m2": 1.14, "asymmetry": 0.87, "isotope": "33S", "quadrupole_coupling_size_MHz": 1.92, "highest_NQR_line_MHz": 1.07}, "S10": {"Vzz_1e21_V_per_m2": 8.17, "asymmetry": 0.79, "isotope": "33S", "quadrupole_coupling_size_MHz": 13.7, "highest_NQR_line_MHz": 7.54}, "S11": {"Vzz_1e21_V_per_m2": -2.87, "asymmetry": 0.89, "isotope": "33S", "quadrupole_coupling_size_MHz": 4.81, "highest_NQR_line_MHz": 2.7}, "S12": {"Vzz_1e21_V_per_m2": 3.21, "asymmetry": 0.16, "isotope": "33S", "quadrupole_coupling_size_MHz": 5.38, "highest_NQR_line_MHz": 2.7}, "S13": {"Vzz_1e21_V_per_m2": -1.29, "asymmetry": 0.7, "isotope": "33S", "quadrupole_coupling_size_MHz": 2.16, "highest_NQR_line_MHz": 1.16}, "S14": {"Vzz_1e21_V_per_m2": -8.37, "asymmetry": 0.75, "isotope": "33S", "quadrupole_coupling_size_MHz": 14.0, "highest_NQR_line_MHz": 7.66}, "S15": {"Vzz_1e21_V_per_m2": -5.4, "asymmetry": 0.15, "isotope": "33S", "quadrupole_coupling_size_MHz": 9.07, "highest_NQR_line_MHz": 4.55}, "S16": {"Vzz_1e21_V_per_m2": 3.51, "asymmetry": 0.12, "isotope": "33S", "quadrupole_coupling_size_MHz": 5.9, "highest_NQR_line_MHz": 2.96}, "S17": {"Vzz_1e21_V_per_m2": -2.7, "asymmetry": 0.94, "isotope": "33S", "quadrupole_coupling_size_MHz": 4.54, "highest_NQR_line_MHz": 2.58}, "S18": {"Vzz_1e21_V_per_m2": -5.53, "asymmetry": 0.4, "isotope": "33S", "quadrupole_coupling_size_MHz": 9.28, "highest_NQR_line_MHz": 4.76}, "S19": {"Vzz_1e21_V_per_m2": 1.59, "asymmetry": 0.59, "isotope": "33S", "quadrupole_coupling_size_MHz": 2.66, "highest_NQR_line_MHz": 1.4}, "S20": {"Vzz_1e21_V_per_m2": -8.9, "asymmetry": 0.7, "isotope": "33S", "quadrupole_coupling_size_MHz": 14.9, "highest_NQR_line_MHz": 8.05}, "S21": {"Vzz_1e21_V_per_m2": -5.42, "asymmetry": 0.17, "isotope": "33S", "quadrupole_coupling_size_MHz": 9.1, "highest_NQR_line_MHz": 4.57}, "S22": {"Vzz_1e21_V_per_m2": 3.3, "asymmetry": 0.13, "isotope": "33S", "quadrupole_coupling_size_MHz": 5.54, "highest_NQR_line_MHz": 2.78}, "S23": {"Vzz_1e21_V_per_m2": 3.17, "asymmetry": 0.73, "isotope": "33S", "quadrupole_coupling_size_MHz": 5.33, "highest_NQR_line_MHz": 2.89}, "S24": {"Vzz_1e21_V_per_m2": 8.14, "asymmetry": 0.79, "isotope": "33S", "quadrupole_coupling_size_MHz": 13.7, "highest_NQR_line_MHz": 7.51}}}, "structure": {"cell": {"a": 12.345, "b": 3.821, "c": 20.075, "beta": 96.37}, "sites": [["Bi", "1a", 0, 0, 0], ["Bi", "1a", 0.5055, 0, 0.4981], ["Bi", "1b", 0.19, 0.5, 0.4059], ["Bi", "1b", 0.6837, 0.5, 0.9066], ["In", "1a", 0.1959, 0, 0.5736], ["In", "1a", 0.2139, 0, 0.1772], ["In", "1a", 0.2768, 0, 0.7919], ["In", "1a", 0.6892, 0, 0.074], ["In", "1a", 0.7188, 0, 0.6741], ["In", "1b", 0.4852, 0.5, 0.7256], ["In", "1b", 0.5025, 0.5, 0.3315], ["In", "1b", 0.9775, 0.5, 0.2276], ["In", "1b", 0.9936, 0.5, 0.8331], ["Ga", "1a", 0.7731, 0, 0.2853], ["Ga", "1b", 0.4179, 0.5, 0.1193], ["Ga", "1b", 0.9257, 0.5, 0.6195], ["S", "1a", 0.0764, 0, 0.459], ["S", "1a", 0.0806, 0, 0.7744], ["S", "1a", 0.1045, 0, 0.28], ["S", "1a", 0.3338, 0, 0.0719], ["S", "1a", 0.3509, 0, 0.6789], ["S", "1a", 0.3803, 0, 0.381], ["S", "1a", 0.5708, 0, 0.9598], ["S", "1a", 0.5903, 0, 0.2731], ["S", "1a", 0.6117, 0, 0.7779], ["S", "1a", 0.843, 0, 0.5712], ["S", "1a", 0.8417, 0, 0.1814], ["S", "1a", 0.8733, 0, 0.8833], ["S", "1b", 0.0864, 0.5, 0.1245], ["S", "1b", 0.1087, 0.5, 0.633], ["S", "1b", 0.1142, 0.5, 0.9469], ["S", "1b", 0.3159, 0.5, 0.522], ["S", "1b", 0.3494, 0.5, 0.2231], ["S", "1b", 0.3825, 0.5, 0.8399], ["S", "1b", 0.5923, 0.5, 0.6216], ["S", "1b", 0.6007, 0.5, 0.1318], ["S", "1b", 0.6205, 0.5, 0.4459], ["S", "1b", 0.8105, 0.5, 0.0232], ["S", "1b", 0.8514, 0.5, 0.7216], ["S", "1b", 0.8573, 0.5, 0.3325]], "relaxed_in": "r²SCAN+rVV10", "starting_structure": "a calculated one from the Materials Project"}, "ground_state": {"method": "r²SCAN+rVV10", "program": "dft", "energy_above_hull_meV_per_atom": 2, "magnetic_order": "none"}, "notes_on_the_results": {"notes": ["By Löwdin's projections, Bi1's p orbital along the axis of Vzz holds 0.77 electrons, and the two across it 0.70 each on average; Bi3's p orbital along the axis of Vzz holds 0.78 electrons, and the two across it 0.70 each on average; Bi4's p orbital along the axis of Vzz holds 0.77 electrons, and the two across it 0.70 each on average. These counts move charge from anions to cations, so they compare only between sites with like neighbours, and to about 0.03 electron. In our tests an imbalance of under 0.2 electron followed the gradient poorly.", "Where the asymmetry is near 1, Vzz's sign and axis say little.", "The remaining notes are on the crystal's structure and ground state.", "The ground state's band edges weren't searched for again with spin–orbit coupling, so its gap with that may be too wide."]}, "run_times": {"this_property": ["r²SCAN+rVV10 single point with electric field gradients (40 atoms, 42 k-points, 800 eV cutoff): 4.9 min on 16 vCPUs (AMD EPYC).", "r²SCAN+rVV10 single point (40 atoms, 42 k-points): 82 s on 16 vCPUs (AMD EPYC).", "Together these used 1.7 vCPU-hours."]}}